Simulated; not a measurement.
{"series": "On fluorinated monoclinic ZrO₂(-111), with 18.0 F per nm², one Zr atom takes one Me₂amd after another", "what_changes": "their number", "about": "These values are gathered from the members' own records, and the series may have further members that aren't given here. A pair of members is compared in the methods that have both. The methods disagree on it if two put it in opposite orders, each by more than any stated margin, and it's otherwise too close to tell if one is within that margin. Signs are counted likewise. A percentage is null where the mean size is within the margin. Agreement between methods doesn't show that they're right.", "quantities": [{"quantity": "the energy to take up the last ligand from its acid, in eV", "methods_and_checks": ["A model of a step in thermal atomic layer etching. Materials and reagents are varied systematically, so this pair needn't be a known or workable etch. Each value is the energy of its equation's right side less the left, so a large positive one is a very unfavourable step. What isn't in square brackets is a gas. Each gas is the one written molecule, though some would condense or form dimers, as those of Al and Ga do strongly. Plane-wave PAW DFT, with no zero-point terms. Learned potentials proposed the structures, r²SCAN+rVV10 converged them, and any other method is a single point on those. RPBE has no dispersion term, so can put a state that dispersion binds, as it does a large adsorbed molecule, far too high. This sort missed our check against the temperatures at which chlorosilanes and TiCl₄ begin to etch fluoride powders, which tests only an order. Over 17 cases, the energy of an atom's whole removal from one flat face in r²SCAN+rVV10 put 28 of 38 like pairs (74%) in the measured order, where the mark was 75% and chance gives 50%. Those cases rest on seven slabs, and no other ligand or sort of surface was tested. With two or more ligands on the atom, one search alone can miss a far lower form. "], "members": [{"member": "1", "note": "[surface] + H(Me₂amd) → [Zr with 1 Me₂amd] + HF. It starts from a rebuilt surface, 0.85 eV below the prepared one in r²SCAN+rVV10, in which the Zr atom has already come out onto the surface, 6.4 Å from its site, and has 6 F as neighbours. An O and an F have also traded sites 8 Å from that atom, which gives 0.2 eV of that gain. With 1 Me₂amd, 1 of the surface's own O has changed site. That state's energy includes this, on which the methods can differ much. With 1 Me₂amd, the Zr atom has moved 6.4 Å from its place in the rebuilt surface. Me₂amd is N,N'-dimethylacetamidinate. The whole face can rebuild to a lower form. Its own record lists a doubt.", "r²SCAN+rVV10": -0.4, "HSE06-D3(BJ)": -0.51, "rev-vdW-DF2": -0.18, "RPBE": 1.21, "ωB97M-V": -0.53}, {"member": "2", "note": "[Zr with 1 Me₂amd] + H(Me₂amd) → [Zr with 2 Me₂amd] + HF. It starts from a rebuilt surface, 0.85 eV below the prepared one in r²SCAN+rVV10, in which the Zr atom has already come out onto the surface, 6.4 Å from its site, and has 6 F as neighbours. An O and an F have also traded sites 8 Å from that atom, which gives 0.2 eV of that gain. With 1 Me₂amd, 1 of the surface's own O has changed site. That state's energy includes this, on which the methods can differ much. With 1 Me₂amd, the Zr atom has moved 6.4 Å from its place in the rebuilt surface. With 2 Me₂amd, 1 of the surface's own O has changed site. That state's energy includes this, on which the methods can differ much. Me₂amd is N,N'-dimethylacetamidinate. The whole face can rebuild to a lower form. Its own record lists a doubt.", "r²SCAN+rVV10": 0.02, "HSE06-D3(BJ)": -0.25, "rev-vdW-DF2": 0.04, "RPBE": 0.7, "ωB97M-V": -0.06}, {"member": "3", "note": "[Zr with 2 Me₂amd] + H(Me₂amd) → [Zr with 3 Me₂amd] + HF. It starts from a rebuilt surface, 0.85 eV below the prepared one in r²SCAN+rVV10, in which the Zr atom has already come out onto the surface, 6.4 Å from its site, and has 6 F as neighbours. An O and an F have also traded sites 8 Å from that atom, which gives 0.2 eV of that gain. With 2 Me₂amd, 1 of the surface's own O has changed site. That state's energy includes this, on which the methods can differ much. With 3 Me₂amd, 1 of the surface's own O has changed site. That state's energy includes this, on which the methods can differ much. Me₂amd is N,N'-dimethylacetamidinate. The whole face can rebuild to a lower form. Its own record lists a doubt.", "r²SCAN+rVV10": 0.5, "HSE06-D3(BJ)": 0.49, "rev-vdW-DF2": 0.59, "RPBE": 2.04, "ωB97M-V": 0.35}], "agreement": {"margin": 0.03, "all methods but RPBE": {"on_each_member's_sign": {"agree": 2, "disagree": 1}, "on_each_pair's_order": {"agree": 3, "disagree": 0}}, "all methods": {"on_each_member's_sign": {"agree": 1, "disagree": 2}, "on_each_pair's_order": {"agree": 2, "disagree": 1}}, "HSE06-D3(BJ) against r²SCAN+rVV10": {"on_each_member's_sign": {"agree": 2, "disagree": 0, "too_close_to_tell": 1}, "on_each_pair's_order": {"agree": 3, "disagree": 0}, "mean_difference": -0.13, "mean_absolute_difference_as_percent_of_the_mean_size": 42.4, "mean_absolute_difference_in_changes_between_members_as_percent_of_their_mean_size": 28.9}, "rev-vdW-DF2 against r²SCAN+rVV10": {"on_each_member's_sign": {"agree": 2, "disagree": 0, "too_close_to_tell": 1}, "on_each_pair's_order": {"agree": 3, "disagree": 0}, "mean_difference": 0.11, "mean_absolute_difference_as_percent_of_the_mean_size": 35.9, "mean_absolute_difference_in_changes_between_members_as_percent_of_their_mean_size": 22.2}, "ωB97M-V against r²SCAN+rVV10": {"on_each_member's_sign": {"agree": 2, "disagree": 0, "too_close_to_tell": 1}, "on_each_pair's_order": {"agree": 3, "disagree": 0}, "mean_difference": -0.12, "mean_absolute_difference_as_percent_of_the_mean_size": 39.1, "mean_absolute_difference_in_changes_between_members_as_percent_of_their_mean_size": 7.8}, "RPBE against r²SCAN+rVV10": {"on_each_member's_sign": {"agree": 1, "disagree": 1, "too_close_to_tell": 1}, "on_each_pair's_order": {"agree": 2, "disagree": 1}, "mean_difference": 1.28, "mean_absolute_difference_as_percent_of_the_mean_size": 416.3, "mean_absolute_difference_in_changes_between_members_as_percent_of_their_mean_size": 103.3}}}, {"quantity": "the energy for the atom to leave with its ligands, in eV", "methods_and_checks": ["A model of a step in thermal atomic layer etching. Materials and reagents are varied systematically, so this pair needn't be a known or workable etch. Each value is the energy of its equation's right side less the left, so a large positive one is a very unfavourable step. What isn't in square brackets is a gas. Each gas is the one written molecule, though some would condense or form dimers, as those of Al and Ga do strongly. Plane-wave PAW DFT, with no zero-point terms. Learned potentials proposed the structures, r²SCAN+rVV10 converged them, and any other method is a single point on those. RPBE has no dispersion term, so can put a state that dispersion binds, as it does a large adsorbed molecule, far too high. This sort missed our check against the temperatures at which chlorosilanes and TiCl₄ begin to etch fluoride powders, which tests only an order. Over 17 cases, the energy of an atom's whole removal from one flat face in r²SCAN+rVV10 put 28 of 38 like pairs (74%) in the measured order, where the mark was 75% and chance gives 50%. Those cases rest on seven slabs, and no other ligand or sort of surface was tested. With two or more ligands on the atom, one search alone can miss a far lower form. "], "members": [{"member": "1", "note": "[Zr with 1 Me₂amd] → [vacancy] + ZrF₃(Me₂amd). It starts from a rebuilt surface, 0.85 eV below the prepared one in r²SCAN+rVV10, in which the Zr atom has already come out onto the surface, 6.4 Å from its site, and has 6 F as neighbours. An O and an F have also traded sites 8 Å from that atom, which gives 0.2 eV of that gain. With 1 Me₂amd, 1 of the surface's own O has changed site. That state's energy includes this, on which the methods can differ much. With 1 Me₂amd, the Zr atom has moved 6.4 Å from its place in the rebuilt surface. The whole face can rebuild to a lower form. Its own record lists a doubt.", "r²SCAN+rVV10": 3.36, "HSE06-D3(BJ)": 3.21, "rev-vdW-DF2": 2.62, "RPBE": 0.24, "ωB97M-V": 3.5}, {"member": "2", "note": "[Zr with 2 Me₂amd] → [vacancy] + ZrF₂(Me₂amd)₂. It starts from a rebuilt surface, 0.85 eV below the prepared one in r²SCAN+rVV10, in which the Zr atom has already come out onto the surface, 6.4 Å from its site, and has 6 F as neighbours. An O and an F have also traded sites 8 Å from that atom, which gives 0.2 eV of that gain. With 2 Me₂amd, 1 of the surface's own O has changed site. That state's energy includes this, on which the methods can differ much. The whole face can rebuild to a lower form. Its own record lists a doubt.", "r²SCAN+rVV10": 3.87, "HSE06-D3(BJ)": 3.92, "rev-vdW-DF2": 3.12, "RPBE": 0.4, "ωB97M-V": 4.02}, {"member": "3", "note": "[Zr with 3 Me₂amd] → [vacancy] + ZrF(Me₂amd)₃. It starts from a rebuilt surface, 0.85 eV below the prepared one in r²SCAN+rVV10, in which the Zr atom has already come out onto the surface, 6.4 Å from its site, and has 6 F as neighbours. An O and an F have also traded sites 8 Å from that atom, which gives 0.2 eV of that gain. With 3 Me₂amd, 1 of the surface's own O has changed site. That state's energy includes this, on which the methods can differ much. The whole face can rebuild to a lower form. Its own record lists a doubt.", "r²SCAN+rVV10": 3.95, "HSE06-D3(BJ)": 4.02, "rev-vdW-DF2": 3.13, "RPBE": -0.46, "ωB97M-V": 4.23}], "agreement": {"margin": 0.03, "all methods but RPBE": {"on_each_member's_sign": {"agree": 3, "disagree": 0}, "on_each_pair's_order": {"agree": 2, "disagree": 0, "too_close_to_tell": 1}}, "all methods": {"on_each_member's_sign": {"agree": 2, "disagree": 1}, "on_each_pair's_order": {"agree": 1, "disagree": 2}}, "HSE06-D3(BJ) against r²SCAN+rVV10": {"on_each_member's_sign": {"agree": 3, "disagree": 0}, "on_each_pair's_order": {"agree": 3, "disagree": 0}, "mean_difference": -0.01, "mean_absolute_difference_as_percent_of_the_mean_size": 2.4, "mean_absolute_difference_in_changes_between_members_as_percent_of_their_mean_size": 37.3}, "rev-vdW-DF2 against r²SCAN+rVV10": {"on_each_member's_sign": {"agree": 3, "disagree": 0}, "on_each_pair's_order": {"agree": 2, "disagree": 0, "too_close_to_tell": 1}, "mean_difference": -0.77, "mean_absolute_difference_as_percent_of_the_mean_size": 20.7, "mean_absolute_difference_in_changes_between_members_as_percent_of_their_mean_size": 13.6}, "ωB97M-V against r²SCAN+rVV10": {"on_each_member's_sign": {"agree": 3, "disagree": 0}, "on_each_pair's_order": {"agree": 3, "disagree": 0}, "mean_difference": 0.19, "mean_absolute_difference_as_percent_of_the_mean_size": 5.1, "mean_absolute_difference_in_changes_between_members_as_percent_of_their_mean_size": 23.7}, "RPBE against r²SCAN+rVV10": {"on_each_member's_sign": {"agree": 2, "disagree": 1}, "on_each_pair's_order": {"agree": 1, "disagree": 2}, "mean_difference": -3.67, "mean_absolute_difference_as_percent_of_the_mean_size": 98.4, "mean_absolute_difference_in_changes_between_members_as_percent_of_their_mean_size": 218.6}}}, {"quantity": "the energy of the whole removal from this site, in eV", "methods_and_checks": ["A model of a step in thermal atomic layer etching. Materials and reagents are varied systematically, so this pair needn't be a known or workable etch. Each value is the energy of its equation's right side less the left, so a large positive one is a very unfavourable step. What isn't in square brackets is a gas. Each gas is the one written molecule, though some would condense or form dimers, as those of Al and Ga do strongly. Plane-wave PAW DFT, with no zero-point terms. Learned potentials proposed the structures, r²SCAN+rVV10 converged them, and any other method is a single point on those. RPBE has no dispersion term, so can put a state that dispersion binds, as it does a large adsorbed molecule, far too high. This sort missed our check against the temperatures at which chlorosilanes and TiCl₄ begin to etch fluoride powders, which tests only an order. Over 17 cases, the energy of an atom's whole removal from one flat face in r²SCAN+rVV10 put 28 of 38 like pairs (74%) in the measured order, where the mark was 75% and chance gives 50%. Those cases rest on seven slabs, and no other ligand or sort of surface was tested. With two or more ligands on the atom, one search alone can miss a far lower form. "], "members": [{"member": "1", "note": "[surface] + H(Me₂amd) → [vacancy] + ZrF₃(Me₂amd) + HF. It starts from a rebuilt surface, 0.85 eV below the prepared one in r²SCAN+rVV10, in which the Zr atom has already come out onto the surface, 6.4 Å from its site, and has 6 F as neighbours. An O and an F have also traded sites 8 Å from that atom, which gives 0.2 eV of that gain. The whole face can rebuild to a lower form. Its own record lists a doubt.", "r²SCAN+rVV10": 2.96, "HSE06-D3(BJ)": 2.7, "rev-vdW-DF2": 2.43, "RPBE": 1.45, "ωB97M-V": 2.97}, {"member": "2", "note": "[surface] + 2 H(Me₂amd) → [vacancy] + ZrF₂(Me₂amd)₂ + 2 HF. It starts from a rebuilt surface, 0.85 eV below the prepared one in r²SCAN+rVV10, in which the Zr atom has already come out onto the surface, 6.4 Å from its site, and has 6 F as neighbours. An O and an F have also traded sites 8 Å from that atom, which gives 0.2 eV of that gain. The whole face can rebuild to a lower form. Its own record lists a doubt.", "r²SCAN+rVV10": 3.49, "HSE06-D3(BJ)": 3.17, "rev-vdW-DF2": 2.98, "RPBE": 2.3, "ωB97M-V": 3.44}, {"member": "3", "note": "[surface] + 3 H(Me₂amd) → [vacancy] + ZrF(Me₂amd)₃ + 3 HF. It starts from a rebuilt surface, 0.85 eV below the prepared one in r²SCAN+rVV10, in which the Zr atom has already come out onto the surface, 6.4 Å from its site, and has 6 F as neighbours. An O and an F have also traded sites 8 Å from that atom, which gives 0.2 eV of that gain. The whole face can rebuild to a lower form. Its own record lists a doubt.", "r²SCAN+rVV10": 4.07, "HSE06-D3(BJ)": 3.76, "rev-vdW-DF2": 3.58, "RPBE": 3.5, "ωB97M-V": 4.0}], "agreement": {"margin": 0.03, "all methods but RPBE": {"on_each_member's_sign": {"agree": 3, "disagree": 0}, "on_each_pair's_order": {"agree": 3, "disagree": 0}}, "all methods": {"on_each_member's_sign": {"agree": 3, "disagree": 0}, "on_each_pair's_order": {"agree": 3, "disagree": 0}}, "HSE06-D3(BJ) against r²SCAN+rVV10": {"on_each_member's_sign": {"agree": 3, "disagree": 0}, "on_each_pair's_order": {"agree": 3, "disagree": 0}, "mean_difference": -0.297, "mean_absolute_difference_as_percent_of_the_mean_size": 8.5, "mean_absolute_difference_in_changes_between_members_as_percent_of_their_mean_size": 5.4}, "rev-vdW-DF2 against r²SCAN+rVV10": {"on_each_member's_sign": {"agree": 3, "disagree": 0}, "on_each_pair's_order": {"agree": 3, "disagree": 0}, "mean_difference": -0.51, "mean_absolute_difference_as_percent_of_the_mean_size": 14.5, "mean_absolute_difference_in_changes_between_members_as_percent_of_their_mean_size": 3.6}, "ωB97M-V against r²SCAN+rVV10": {"on_each_member's_sign": {"agree": 3, "disagree": 0}, "on_each_pair's_order": {"agree": 3, "disagree": 0}, "mean_difference": -0.0367, "mean_absolute_difference_as_percent_of_the_mean_size": 1.2, "mean_absolute_difference_in_changes_between_members_as_percent_of_their_mean_size": 7.2}, "RPBE against r²SCAN+rVV10": {"on_each_member's_sign": {"agree": 3, "disagree": 0}, "on_each_pair's_order": {"agree": 3, "disagree": 0}, "mean_difference": -1.09, "mean_absolute_difference_as_percent_of_the_mean_size": 31.1, "mean_absolute_difference_in_changes_between_members_as_percent_of_their_mean_size": 84.7}}}]}